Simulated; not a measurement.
{"formula": "CH8AsN3O4", "space_group": "P2_1/c", "property": "refractive index and optical absorption", "method": {"name": "r²SCAN+rVV10 by independent particles, moved to HSE06's gap, without excitons, local fields, phonons or spin–orbit coupling", "program": "dft", "known_error": "In our tests on three crystals of molecules or rare-gas atoms the refractive index was 6 to 9% too high, partly because their relaxed cells are denser than the measured ones."}, "notes": ["The onsets rest on HSE06's gap, which is too narrow in such crystals, and leave out excitons, which lower a real edge and so take back much of that error, or reverse it. In our two tests, that gap lay 0.3 and 0.4 eV above the measured edge of absorption.", "The remaining notes are on the crystal's structure and ground state.", "In a crystal of molecules, the gap in r²SCAN+rVV10 was typically 35 to 45% narrower than by G₀W₀ in our tests."], "structure": {"cell": {"a": 5.968, "b": 13.267, "c": 7.753, "beta": 91.72}, "sites": [["C", "4e", 0.1065, 0.1197, 0.0472], ["H", "4e", 0.0887, 0.1475, 0.3025], ["H", "4e", 0.0895, 0.1032, 0.7882], ["H", "4e", 0.139, 0.6668, 0.6283], ["H", "4e", 0.1466, 0.6849, 0.318], ["H", "4e", 0.2604, 0.5369, 0.0636], ["H", "4e", 0.3862, 0.0618, 0.173], ["H", "4e", 0.3811, 0.0599, 0.9454], ["H", "4e", 0.4594, 0.2192, 0.3591], ["As", "4e", 0.4661, 0.6325, 0.8903], ["O", "4e", 0.2186, 0.5888, 0.9743], ["O", "4e", 0.3835, 0.7249, 0.7582], ["O", "4e", 0.3883, 0.0409, 0.7013], ["O", "4e", 0.368, 0.1746, 0.4384], ["N", "4e", 0.0012, 0.1465, 0.1886], ["N", "4e", 0.0095, 0.1305, 0.8917], ["N", "4e", 0.3111, 0.0797, 0.0583]], "relaxed_in": "r²SCAN+rVV10", "starting_structure": "a measured one from the Crystallography Open Database"}, "values": {"refractive_index_at_long_wavelengths": 1.61, "electronic_permittivity": 2.58, "refractive_index_at_589_nm": 1.62, "refractive_index_at_589_nm_by_polarisation": {"along b": 1.57, "at 9° from a": 1.64, "nearly perpendicular to the ab plane": 1.66}, "birefringence_at_long_wavelengths": 0.086, "birefringence_at_589_nm": 0.091, "abbe_number": 54, "onset_of_direct_absorption_at_1_per_μm_eV": 6.39, "onset_above_band_gap_eV": 0.65, "onset_of_direct_absorption_at_10_per_μm_eV": 7.21, "direct_absorption_at_589_nm_per_μm": 0, "efficiency_of_an_ideal_solar_cell_0.5_μm_thick_by_direct_absorption_percent": 0.0}, "ground_state": {"method": "r²SCAN+rVV10", "program": "dft", "energy_above_hull_meV_per_atom": 56, "magnetic_order": "none"}, "notes_on_the_results": {"notes": ["Every transition is moved up by 1.18 eV, which makes the least direct gap 5.76 eV, as in HSE06. The band gap in HSE06 is 5.74 eV, and without phonons nothing is absorbed between the two.", "The transition across r²SCAN+rVV10's least direct gap, at Γ, is forbidden or nearly so: its Kane energy 2|p|²/m is under 0.01 eV. The first transition at that point whose mean Kane energy is 1 eV or more lies 1.40 eV higher.", "Direct absorption that is under 1 per μm, but can still matter in a thick piece, begins at the least direct gap of 5.76 eV.", "Some polarisation reaches 1 per μm at 6.32 eV, and at 6.48 eV all of them do, a spread of 0.15 eV. The first polarisation lies at 13° from c and the last along b, 90° apart.", "Up to 13 eV, the mean ε₂, smoothed by 0.1 eV, has peaks of 4.1 at 7.9 eV and 2.3 at 10.7 eV.", "The remaining notes are on the crystal's structure and ground state.", "Its volume ends 6% smaller than in the measured structure from which it began. The calculation leaves out thermal and zero-point expansion."]}, "run_times": {"this_property": ["HSE06 single point with band energies (68 atoms, 12 k-points, bands at 6 k-points): 68 s on 32 vCPUs (Intel Xeon).", "r²SCAN+rVV10 single point with independent-particle optics (68 atoms, 36 k-points, 18-point k-mesh for the optics, 287 bands, k·p interpolation between the k-points): 88 s on 16 vCPUs (Intel Xeon).", "r²SCAN+rVV10 single point with independent-particle optics (68 atoms, 36 k-points, 1 k-point for the optics, 107 empty bands): 19 s on 16 vCPUs (AMD EPYC).", "Together these used 65 vCPU-minutes."]}}